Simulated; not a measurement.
{"formula": "Ti3Zn4", "space_group": "R-3", "property": "relaxed structure and formation energy", "method": {"name": "r²SCAN", "program": "dft", "known_error": "On alloys and other crystals with few anions or none in our tests, it missed measured formation enthalpies by 0.05 eV per atom and volumes by 1.5% on average. Its competing phases and elements may have used any of our builds. Put on one zero, their energies agreed within 0.13 meV per atom in nine of ten, but about one magnetic run in fifty ended in another state."}, "notes": ["A learned potential took the relaxation's first steps, and DFT finished it. No distortion of lower symmetry was looked for, except any that an order of spins or orbitals brings, so the crystal may be unstable against one.", "The hull is built from a list of measured and predicted phases of these elements, in the same method. Most of those were relaxed by a learned potential and then loosely by DFT, which in a few left the potential's cell as it was.", "In our tests the cohesive energies of 22 transition metals missed by 0.4 eV per atom on average, and a compound carries its elements' errors in proportion.", "The states at the Fermi level are averaged over about 0.1 eV.", "A label such as Zn1 counts that element's sites, in the structure's order.", "The formation energy is relative to ω-Ti (lower in r²SCAN than its usual form) and hcp Zn.", "Our list of phases has no other structure of this formula, so none was compared."], "structure": {"cell": {"a": 11.618, "c": 5.41}, "sites": [["Ti", "18f", 0.0437, 0.2342, 0.1696], ["Zn", "3a", 0, 0, 0], ["Zn", "3b", 0, 0, 0.5], ["Zn", "18f", 0.0459, 0.2353, 0.6628]], "relaxed_in": "r²SCAN", "before_relaxation": {"source": "a calculated one from the Alexandria database", "space_group": "R-3", "cell": {"a": 11.713, "c": 5.457}, "sites": [["Ti", "18f", 0.0438, 0.2344, 0.1697], ["Zn", "3a", 0, 0, 0], ["Zn", "3b", 0, 0, 0.5], ["Zn", "18f", 0.046, 0.2357, 0.6632]]}}, "values": {"formation_energy_eV_per_atom": -0.191, "energy_above_hull_meV_per_atom": 84, "cohesive_energy_eV_per_atom": 3.04, "band_gap_eV": 0.0, "states_at_fermi_level_per_eV_per_atom": 0.56, "unenhanced_sommerfeld_coefficient_mJ_per_K2_per_mol_of_atoms": 1.32, "density_g_per_cm3": 6.38, "volume_Å3_per_atom": 15.06, "magnetic_order": "none", "dimensions_of_bonding": 3, "is_polar": false, "nearest_neighbours_Å": {"Ti–Zn": 2.65, "Zn–Zn": 2.66}, "neighbours": {"Ti": "9 Zn at 2.65 to 3.08 Å and 5 Ti (2 at 3.11, 2 at 3.12 and 1 at 3.17 Å)", "Zn1": "6 Ti at 2.67 Å and 8 Zn (2 at 2.70 and 6 at 3.10 Å)", "Zn2": "8 Zn (6 at 2.66 and 2 at 2.70 Å) and 6 Ti at 3.08 Å", "Zn3": "7 Ti at 2.65 to 2.75 Å and 7 Zn (1 at 2.66 and 6 at 3.07 to 3.17 Å)"}, "lowest_mixture_of_other_formulas": [{"formula": "TiZn", "space_group": "P4/mmm", "share_of_atoms": 0.571, "formation_energy_eV_per_atom": -0.263, "structure_is_by_analogy": true}, {"formula": "TiZn2", "space_group": "P6_3/mmc", "share_of_atoms": 0.429, "formation_energy_eV_per_atom": -0.29, "structure_is_from": "the Materials Project"}], "energy_above_that_mixture_meV_per_atom": 84}, "notes_on_the_results": {"notes": ["The relaxed crystal is itself among the listed phases, one from Alexandria.", "No lower state came from starting with parallel or opposed spins."]}, "run_times": {"relaxation_and_ground_state": ["The learned potential PET-MAD, first guess at the structure, which DFT may not use (14 atoms): 17 s on 4 vCPUs (AMD EPYC).", "r²SCAN single point, 3 runs (14 atoms): from 20 s (175 k-points, light settings) to 25 s (200 k-points, light settings) on 4 vCPUs (Intel Xeon), summing to 70 s.", "r²SCAN single point, 9 runs: from 5 s to 63 s (both of those: 14 atoms, 175 k-points, spin-polarised, light settings) on 16 vCPUs, summing to 3.5 min.", "r²SCAN relaxation (14 atoms, 200 k-points, 4 steps): 6 s on 16 vCPUs (AMD EPYC).", "r²SCAN single point with band energies (14 atoms, 250 k-points, bands at 192 k-points): 24 s on 16 vCPUs (Intel Xeon).", "Together these used 69 vCPU-minutes."]}}